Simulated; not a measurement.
{"material": "amorphous SiO₂/largely crystalline HfO₂ with an oxide layer of 75% Lu and 25% P", "family": "dipole layers between amorphous silica and largely crystalline hafnia", "design": {"dopant": "Lu", "codopant": "P", "share": 25}, "added_cations_1e14_per_cm2": {"Lu": 5.44, "P": 1.81}, "method": "Learned potentials made this structure. NEP89 quenched the two films, and PET-MAD relaxed them, and then, with every mass set to 25 u, melted the middle of the stack at 5000 K, held it at 3200 K for 4.5 ps, cooled it to 1400 K in 9 ps and then to 100 K, and relaxed it. r²SCAN at 500 eV (PAW, Γ point, dipole correction) then relaxed it for up to 12 steps, towards 0.12 eV/Å. Atoms tagged 0 stayed where the potentials put them, and those tagged 2 moved as one body. The undoped stacks' and crystalline oxides' values were calculated beforehand in the DFT code, with the same PAW files. A threshold shift is the vacuum step of a blank, which is the same stack with a layer of HfO₂, less this stack's. In trials with P alone, no chain of bonds joined the silica to the hafnia in 3 of 16 cells. The shift of such a cell is that of two separate faces with the oxide between them, and not of a bonded gate stack.", "check_against_measurements": "This method missed its check: for six elements, differences between mean shifts were 0.32 V off, where 0.25 was allowed and predicting no change gives 0.44. That supports a large change's direction, and not its size. The other quantities are unchecked. No measured shift was compared for Lu. No measured shift was compared for P.", "limits": "There is no silicon channel, gate metal or fixed charge, and the layer was put at the interface by hand. The potentials have no explicit long-range electrostatics. PET-MAD's energies favour large dipoles more than r²SCAN's do, so it probably exaggerates differences between layers. The slab's free faces can set its gap. The melt's height is fixed by an assumed volume for each oxide, which the added thickness mostly repeats.", "note": "This is one small glass. Its step scatters from glass to glass by 0.6 to 1.2 V, depending on the layer, so only the mean of many is a prediction. A state's shares are as the DFT code divides it among the atoms, and another division would give other shares.", "zero_of_the_shifts": "The blank only adds HfO₂ to HfO₂, which should shift nothing, yet its vacuum step lies 0.26 ± 0.05 V from that of the stack with no layer, for an unknown cause. So the zero of these shifts is unsure by about that much, and those from the blank were mostly more negative than the measured ones.", "threshold_shift_of_all_cells_V": {"mean": -0.301, "standard_error": 0.088, "cells": 125, "mean_from_the_stack_with_no_layer": -0.046}, "r2SCAN": {"vacuum_step_hafnia_less_silica_eV": -0.316, "slab_gap_eV": 3.821, "highest_filled_state_shares": {"O": 0.86, "Si": 0.0, "Hf": 0.01, "Lu": 0.13, "P": 0.0}, "lowest_empty_state_shares": {"O": 0.69, "Si": 0.23, "Hf": 0.02, "Lu": 0.05, "P": 0.01}, "threshold_shift_V": -0.48, "largest_force_left_eV_per_angstrom": 0.094, "dopants": {"Lu": {"effective_coordination_number": 4.82, "oxygen_bond_angstrom": 2.175, "share_of_its_oxygens_on_Si": 0.35, "share_of_its_oxygens_on_Hf": 0.46}, "P": {"effective_coordination_number": 3.9, "oxygen_bond_angstrom": 1.537, "share_of_its_oxygens_on_Si": 0.5, "share_of_its_oxygens_on_Hf": 0.12}}, "Si_O_Si_bridges": 42, "oxygens_on_one_Si": 12, "O_O_bonds": 0}, "structure_from_the_learned_potentials": {"cell_angstrom": [10.5, 10.5, 29.0], "elements": "O Si O O Si O O O Si O O O Si Si O O Si O O Si Si Si O O O O O O O Si Si O O Si O Si Si O Si O O O O O O O Si O O Si O Si O Si O Si O O O Si O O O Si O O Si Si O O O O O O Hf O O Hf O Hf O Hf O O Hf O O O O O O Hf O O Hf Hf O O Hf O Hf O O O O O O Hf Hf Hf O Hf O Hf Hf O Hf O O O O Hf O O O Hf Hf O O Hf O O O Hf O O Hf O O O Hf O O O O Lu Lu O O O O P Lu O O O Lu Lu O O P O O O Lu O", "tags": "1110100111100111100000000110110111001101000010001111101001101001000010112221222212112121221121211111221121111122211211221122122112221211122212211111111111111111111111", "positions_angstrom": [[9.973, 8.094, 15.095], [9.91, 8.229, 13.507], [5.991, 6.174, 8.934], [5.727, 4.44, 7.127], [4.433, 7.504, 11.625], [9.86, 3.636, 5.728], [4.069, 10.345, 7.466], [7.742, 7.899, 10.297], [9.52, 1.898, 14.402], [6.698, 3.719, 9.384], [5.934, 7.722, 12.227], [3.89, 1.062, 5.124], [5.192, 7.603, 5.912], [6.168, 0.949, 10.728], [0.942, 4.372, 9.311], [3.214, 5.756, 8.89], [1.599, 5.816, 9.025], [2.062, 2.992, 5.476], [9.553, 6.292, 5.886], [6.739, 4.906, 8.285], [4.602, 10.347, 5.921], [10.162, 10.208, 6.353], [0.714, 2.523, 7.664], [4.682, 3.587, 5.039], [3.867, 2.398, 7.382], [8.405, 8.639, 12.816], [9.358, 3.275, 15.196], [0.279, 1.008, 5.556], [8.781, 2.14, 8.591], [8.616, 8.77, 9.194], [3.622, 2.554, 5.762], [1.244, 6.584, 10.461], [2.538, 1.298, 12.246], [7.203, 8.498, 11.685], [6.201, 0.14, 6.088], [4.479, 6.776, 8.755], [0.944, 5.94, 11.942], [0.293, 2.009, 10.21], [4.22, 1.172, 8.408], [3.197, 1.419, 9.656], [7.399, 4.626, 5.151], [4.439, 8.884, 5.214], [8.222, 4.952, 7.598], [5.248, 6.187, 5.117], [5.675, 0.968, 9.176], [1.017, 6.368, 7.593], [5.783, 4.693, 5.535], [9.318, 7.638, 8.221], [10.469, 6.866, 12.796], [0.113, 3.654, 10.499], [3.387, 8.377, 12.439], [3.438, 2.006, 11.164], [1.614, 2.857, 16.049], [8.778, 4.847, 6.052], [6.739, 10.083, 11.443], [7.301, 9.563, 6.591], [8.658, 9.953, 5.812], [10.03, 1.929, 12.888], [2.344, 5.597, 12.756], [10.303, 7.266, 6.977], [7.578, 1.788, 10.882], [10.142, 0.188, 7.908], [4.367, 7.405, 7.282], [8.017, 2.911, 9.771], [7.586, 9.566, 8.194], [0.325, 8.695, 6.323], [10.347, 1.604, 8.675], [0.586, 2.57, 6.048], [9.029, 3.961, 10.421], [6.732, 8.081, 6.189], [9.424, 9.787, 10.149], [4.364, 7.816, 10.014], [8.737, 9.408, 21.946], [5.238, 6.686, 22.145], [1.738, 8.16, 23.531], [6.939, 5.109, 20.34], [3.48, 1.764, 23.955], [10.484, 0.323, 22.425], [5.231, 4.156, 21.949], [10.484, 5.572, 22.432], [0.258, 9.501, 12.937], [5.24, 8.159, 23.536], [3.459, 5.466, 20.309], [3.584, 10.427, 20.325], [6.986, 0.322, 22.432], [3.075, 7.972, 19.679], [6.983, 1.761, 23.96], [10.396, 1.881, 17.88], [10.488, 9.455, 23.898], [1.736, 6.685, 22.143], [6.119, 2.479, 19.04], [8.266, 1.596, 18.744], [1.734, 1.436, 22.139], [8.708, 7.794, 17.922], [8.732, 2.908, 23.536], [1.256, 0.768, 16.529], [5.257, 9.967, 18.408], [4.06, 3.837, 13.317], [1.134, 2.398, 19.575], [1.176, 4.14, 18.689], [1.732, 2.907, 23.532], [6.991, 9.455, 23.908], [4.568, 4.433, 15.733], [5.205, 4.977, 18.178], [3.487, 7.015, 23.955], [6.656, 10.01, 15.466], [0.164, 0.204, 20.252], [5.013, 4.132, 19.904], [8.68, 9.083, 19.723], [1.71, 6.236, 19.526], [10.484, 1.76, 23.956], [3.485, 5.572, 22.43], [8.736, 6.686, 22.144], [4.353, 1.282, 18.793], [1.666, 9.556, 19.475], [8.734, 1.438, 22.143], [10.433, 3.765, 16.822], [10.183, 5.681, 16.712], [3.49, 9.458, 23.907], [10.489, 7.013, 23.959], [3.465, 2.756, 19.892], [10.452, 7.597, 17.04], [5.243, 9.406, 21.95], [5.236, 1.434, 22.146], [8.397, 3.747, 17.998], [8.738, 8.159, 23.533], [6.985, 5.571, 22.433], [8.578, 10.246, 18.116], [4.369, 2.09, 17.044], [3.485, 0.322, 22.429], [6.975, 4.204, 23.91], [1.742, 9.407, 21.946], [1.123, 9.397, 17.418], [5.232, 2.91, 23.535], [5.291, 7.53, 16.849], [2.211, 0.964, 18.48], [4.911, 8.787, 19.96], [8.726, 4.158, 21.952], [6.989, 7.012, 23.961], [1.732, 4.156, 21.949], [8.783, 4.533, 19.829], [10.477, 4.204, 23.906], [3.48, 4.207, 23.907], [1.943, 6.615, 17.617], [0.462, 4.398, 11.866], [2.309, 10.029, 13.259], [3.599, 2.607, 15.105], [7.504, 0.372, 20.258], [9.584, 2.691, 20.049], [2.652, 0.44, 15.105], [3.172, 3.688, 11.076], [6.887, 0.987, 15.293], [6.072, 3.473, 16.891], [10.374, 5.617, 20.329], [6.846, 8.25, 19.707], [0.33, 8.009, 19.49], [3.976, 6.054, 16.873], [9.175, 0.296, 11.965], [8.0, 1.158, 14.16], [7.397, 1.635, 16.626], [3.53, 4.697, 12.249], [5.73, 1.85, 14.827], [5.003, 1.679, 11.555], [10.265, 0.749, 15.264], [6.798, 8.78, 17.236], [4.436, 5.803, 11.663]]}, "structure_after_r2SCAN": {"cell_angstrom": [10.5, 10.5, 29.0], "elements": "O Si O O Si O O O Si O O O Si Si O O Si O O Si Si Si O O O O O O O Si Si O O Si O Si Si O Si O O O O O O O Si O O Si O Si O Si O Si O O O Si O O O Si O O Si Si O O O O O O Hf O O Hf O Hf O Hf O O Hf O O O O O O Hf O O Hf Hf O O Hf O Hf O O O O O O Hf Hf Hf O Hf O Hf Hf O Hf O O O O Hf O O O Hf Hf O O Hf O O O Hf O O Hf O O O Hf O O O O Lu Lu O O O O P Lu O O O Lu Lu O O P O O O Lu O", "tags": "1110100111100111100000000110110111001101000010001111101001101001000010112221222212112121221121211111221121111122211211221122122112221211122212211111111111111111111111", "positions_angstrom": [[10.018, 8.106, 15.068], [9.944, 8.219, 13.487], [5.994, 6.18, 8.917], [5.727, 4.44, 7.127], [4.446, 7.485, 11.609], [9.86, 3.636, 5.728], [4.069, 10.345, 7.466], [7.736, 7.866, 10.278], [9.614, 1.892, 14.332], [6.703, 3.719, 9.377], [5.944, 7.698, 12.218], [3.89, 1.062, 5.124], [5.192, 7.603, 5.912], [6.176, 0.919, 10.703], [0.918, 4.378, 9.306], [3.223, 5.743, 8.864], [1.607, 5.805, 9.019], [2.062, 2.992, 5.476], [9.553, 6.292, 5.886], [6.739, 4.906, 8.285], [4.602, 10.347, 5.921], [10.162, 10.208, 6.353], [0.714, 2.523, 7.664], [4.682, 3.587, 5.039], [3.867, 2.398, 7.382], [8.43, 8.594, 12.786], [9.457, 3.267, 15.115], [0.279, 1.008, 5.556], [8.784, 2.143, 8.592], [8.607, 8.757, 9.196], [3.622, 2.554, 5.762], [1.29, 6.581, 10.453], [2.538, 1.304, 12.239], [7.217, 8.471, 11.674], [6.201, 0.14, 6.088], [4.479, 6.776, 8.755], [0.993, 5.93, 11.933], [0.312, 2.01, 10.191], [4.22, 1.172, 8.408], [3.192, 1.386, 9.646], [7.399, 4.626, 5.151], [4.439, 8.884, 5.214], [8.222, 4.952, 7.598], [5.248, 6.187, 5.117], [5.685, 0.975, 9.148], [1.017, 6.368, 7.593], [5.783, 4.693, 5.535], [9.318, 7.638, 8.221], [10.529, 6.859, 12.788], [0.115, 3.644, 10.509], [3.382, 8.314, 12.44], [3.446, 1.983, 11.15], [1.704, 2.847, 15.981], [8.778, 4.847, 6.052], [6.739, 10.044, 11.395], [7.301, 9.563, 6.591], [8.658, 9.953, 5.812], [10.094, 1.924, 12.804], [2.398, 5.552, 12.724], [10.303, 7.266, 6.977], [7.574, 1.767, 10.867], [10.142, 0.188, 7.908], [4.367, 7.405, 7.282], [8.015, 2.905, 9.779], [7.586, 9.566, 8.194], [0.325, 8.695, 6.323], [10.347, 1.604, 8.675], [0.586, 2.57, 6.048], [9.029, 3.942, 10.44], [6.732, 8.081, 6.189], [9.42, 9.768, 10.138], [4.365, 7.826, 10.002], [8.83, 9.387, 21.86], [5.331, 6.664, 22.06], [1.832, 8.138, 23.446], [7.04, 5.086, 20.251], [3.573, 1.742, 23.869], [10.578, 0.302, 22.339], [5.324, 4.135, 21.863], [10.578, 5.551, 22.346], [0.277, 9.486, 12.893], [5.333, 8.137, 23.45], [3.559, 5.446, 20.223], [3.686, 10.424, 20.239], [7.079, 0.3, 22.347], [3.175, 7.962, 19.596], [7.077, 1.74, 23.874], [10.5, 1.864, 17.79], [10.581, 9.433, 23.813], [1.829, 6.664, 22.058], [6.228, 2.469, 18.953], [8.346, 1.575, 18.667], [1.828, 1.414, 22.054], [8.793, 7.758, 17.877], [8.825, 2.887, 23.45], [1.342, 0.76, 16.474], [5.345, 9.959, 18.313], [4.172, 3.823, 13.239], [1.222, 2.374, 19.5], [1.249, 4.122, 18.617], [1.825, 2.886, 23.447], [7.084, 9.434, 23.823], [4.658, 4.424, 15.65], [5.308, 4.986, 18.092], [3.58, 6.994, 23.869], [6.74, 9.995, 15.375], [0.27, 0.192, 20.16], [5.117, 4.131, 19.819], [8.775, 9.071, 19.643], [1.806, 6.209, 19.459], [10.577, 1.739, 23.87], [3.579, 5.551, 22.344], [8.83, 6.664, 22.059], [4.456, 1.282, 18.698], [1.775, 9.548, 19.393], [8.828, 1.417, 22.057], [10.517, 3.769, 16.758], [10.312, 5.687, 16.607], [3.583, 9.436, 23.821], [10.582, 6.991, 23.874], [3.573, 2.745, 19.799], [10.55, 7.591, 17.023], [5.336, 9.384, 21.864], [5.329, 1.413, 22.06], [8.522, 3.744, 17.898], [8.832, 8.137, 23.447], [7.078, 5.549, 22.348], [8.677, 10.234, 18.026], [4.49, 2.101, 16.956], [3.578, 0.3, 22.344], [7.068, 4.182, 23.824], [1.835, 9.385, 21.86], [1.22, 9.387, 17.331], [5.325, 2.888, 23.449], [5.403, 7.526, 16.674], [2.318, 0.949, 18.398], [4.999, 8.79, 19.88], [8.819, 4.136, 21.866], [7.083, 6.99, 23.875], [1.825, 4.135, 21.864], [8.884, 4.514, 19.752], [10.571, 4.182, 23.82], [3.574, 4.185, 23.821], [2.036, 6.61, 17.562], [0.482, 4.4, 11.861], [2.333, 10.019, 13.255], [3.684, 2.59, 15.048], [7.6, 0.362, 20.169], [9.67, 2.665, 19.962], [2.758, 0.429, 15.07], [3.201, 3.663, 11.03], [6.962, 0.973, 15.199], [6.186, 3.502, 16.807], [10.457, 5.614, 20.246], [6.927, 8.259, 19.611], [0.435, 7.997, 19.377], [4.074, 6.059, 16.785], [9.183, 0.275, 11.972], [8.097, 1.136, 14.076], [7.472, 1.634, 16.516], [3.585, 4.672, 12.194], [5.806, 1.81, 14.692], [5.001, 1.625, 11.531], [10.375, 0.741, 15.169], [6.888, 8.77, 17.169], [4.463, 5.785, 11.58]]}, "run_times": ["melt and quench of 2 cells with the learned potential PET-MAD, 64 runs (166 atoms): 4,031 to 7,036 s each on 4 vCPUs (AMD EPYC).", "r²SCAN relaxation, 126 runs (166 atoms): 109 to 1,159 s each on 16 vCPUs (AMD EPYC, Intel Xeon).", "HSE06 single point, 4 runs (166 atoms): 487 to 1,197 s each on 16 vCPUs (AMD EPYC, Intel Xeon)."]}